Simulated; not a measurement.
{"material": "TaPd₂ on 4H-SiC(000-1)", "family": "contacts to silicon carbide", "design": {"semiconductor": "4H-SiC", "face": "(000-1)", "contact": "TaPd2"}, "name": "TaPd₂ on 4H-SiC(000-1)", "semiconductor": "4H-SiC", "semiconductor_face": "(000-1)", "contact": "TaPd2", "contact_structure": "relaxed from COD 1523675", "contact_space_group": "Immm", "spin": "none, so any magnetic order is left out", "terminating_element": null, "segregated_element": null, "method": "Periodic cells of alternating semiconductor and contact, each with two interfaces and its own orientation of the contact, which takes the strain. The learned potential PET-MAD chose each cell's endings and arrangement. Our DFT code then relaxed all but the semiconductor's middle in r²SCAN (PAW, 480 eV). A barrier joins r²SCAN's Fermi level to the bulk's HSE06 band edges through the electrostatic potential in that middle, with spin–orbit coupling in the valence edge. It is the named face's, and the interface energy is the mean of that face's and the opposite one's. The interface energy is against the bulk semiconductor and the strained contact, whose strain energy is the learned potential's, at the chemical potentials given, and against the pure element for any added atoms. A relaxation has settled once its forces are under 0.12 eV/Å and the next step promises under 0.03 eV, or once they are under 0.35 eV/Å and two steps have gained under 0.03 eV.", "check_against_measurements": {"summary": "This method failed its comparison with measurements on such contacts. Against 8 published barriers of cleanly laid or reacted contacts on bare 6H-SiC, it was 0.39 eV off (root mean square), and 0.18 eV too high on average. Seven more, on oxygen-covered 3C-SiC, were 0.71 eV too low. Over all 15, the difference between two contacts was 0.51 eV off, which is worse than the 0.41 eV of predicting none, and had the right sign in only 12 of 23 pairs that differ by 0.2 eV or more. Most compounds, and interface energies, are unchecked. The calculated gaps are 0.11 to 0.14 eV under the measured ones in Hara's thesis (Kyoto University). So these values are this method's, and aren't known to be a real contact's.", "properties": {}}, "notes": ["on this polar face the barrier is rough, as the potential's slope in the semiconductor's middle is followed in a straight line to the face", "every interface is clean and at 0 K; the search lets the outer 3 to 4 Å of each crystal mix, which for a reactive metal can take up most or all of the contact, as that may be only 11 Å thick", "the search is short and can miss the lowest arrangement, and the barriers have no image lowering or band bending", "the k-mesh is shifted to leave out the zone's centre, so states at a band's very edge aren't sampled; a negative barrier means that the Fermi level lies in the band, and its size is rough", "VASP supplied the band edges' small steps from the k-mesh to the true extrema, and the spin–orbit shift", "the search could add or remove outer atoms, so the element that meets the contact needn't be the one that usually ends this face"], "caution": "Some of these results are doubtful; see the notes after them.", "electron_barrier_eV": 1.24, "hole_barrier_eV": 1.9, "hse06_band_gap_eV": 3.14, "interface_energy_J_per_m2": 1.42, "values_are": "means over the cells", "cells_without_a_result": 0, "barrier_standard_error_eV": 0.2, "barrier_standard_error_is": "from these cells' scatter", "chemical_potentials_against_the_elements_eV": {"Si": -0.36, "C": -0.36, "Ta": -0.7, "Pd": -0.35}, "cells": [{"contact_face": "(103)", "contact_strains_percent": [-1.5, -4.2], "area_angstrom2": 65.5, "formula": "C64Pd42Si74Ta18", "electron_barrier_eV": 0.84, "hole_barrier_eV": 2.3, "interface_energy_J_per_m2": 1.37, "rough_electron_barrier_at_the_opposite_face_eV": 1.38, "k_mesh": [4, 4, 1], "largest_force_eV_per_angstrom": 0.058, "relaxation_settled": true, "thickest_mixed_layer_angstrom": 0.5, "contact_atoms": 60, "contact_atoms_over_3.6_angstrom_from_the_semiconductors": 37, "structure_from_the_learned_potential": {"lattice_angstrom": [[-3.076, 5.327, 0.0], [-7.689, -7.991, 0.0], [1.38, 4.21, 36.693]], "species": ["Pd", "Pd", "Ta", "Pd", "Pd", "Ta", "Pd", "Pd", "Ta", "Si", "Si", "Pd", "Pd", "Pd", "Pd", "Pd", "Ta", "Pd", "Si", "Si", "Si", "Si", "Si", "Si", "Si", "Si", "C", "C", "C", "C", "C", "C", "C", "C", "Si", "Si", "Si", "Si", "Si", "Si", "Si", "Si", "C", "C", "C", "C", "C", "C", "C", "C", "Si", "Si", "Si", "Si", "Si", "Si", "Si", "Si", "C", "C", "C", "C", "C", "C", "C", "C", "Si", "Si", "Si", "Si", "Si", "Si", "Si", "Si", "C", "C", "C", "C", "C", "C", "C", "C", "Si", "Si", "Si", "Si", "Si", "Si", "Si", "Si", "C", "C", "C", "C", "C", "C", "C", "C", "Si", "Si", "Si", "Si", "Si", "Si", "Si", "Si", "C", "C", "C", "C", "C", "C", "C", "C", "Si", "Si", "Si", "Si", "Si", "Si", "Si", "Si", "C", "C", "C", "C", "C", "C", "C", "C", "Si", "Si", "Si", "Si", "Si", "Si", "Si", "Si", "C", "C", "C", "C", "C", "C", "C", "C", "Si", "Si", "Si", "Si", "Si", "Si", "Si", "Si", "Pd", "Pd", "Pd", "Pd", "Pd", "Pd", "Ta", "Ta", "Pd", "Ta", "Pd", "Ta", "Pd", "Ta", "Pd", "Pd", "Pd", "Pd", "Pd", "Pd", "Ta", "Ta", "Ta", "Pd", "Pd", "Pd", "Pd", "Pd", "Pd", "Ta", "Ta", "Ta", "Pd", "Pd", "Pd", "Pd", "Pd", "Pd", "Ta", "Ta", "Ta", "Pd", "Pd", "Pd"], "cartesian_positions_angstrom": [[-1.059, 0.098, -14.748], [-8.29, -1.723, -14.729], [-2.471, -2.312, -14.764], [-3.356, 1.62, -14.728], [-7.379, -5.443, -14.707], [-6.081, -3.123, -14.696], [-4.684, -0.791, -14.632], [-6.926, 0.721, -14.654], [-9.619, -4.067, -14.581], [-2.812, -0.32, -12.92], [-5.569, -5.138, -12.844], [-4.32, -2.754, -12.67], [-1.643, 1.97, -12.671], [-10.022, -2.075, -12.619], [-3.936, 3.589, -12.622], [-6.662, -1.218, -12.545], [-4.998, 0.987, -12.503], [-7.737, -3.763, -12.57], [-10.741, -2.661, -10.431], [-3.075, -0.006, -10.424], [-6.129, -5.319, -10.418], [-4.622, 2.738, -10.418], [-9.222, -5.324, -10.425], [-7.662, -2.627, -10.411], [-6.222, -0.064, -10.381], [-4.598, -2.688, -10.346], [-4.632, 0.903, -9.884], [-7.68, -4.437, -9.799], [-1.534, 0.878, -9.796], [-9.207, -1.761, -9.772], [-3.053, 3.563, -9.765], [-3.08, -1.752, -9.742], [-4.622, -4.454, -9.712], [-6.129, -1.806, -9.692], [-4.626, 0.898, -7.918], [-1.537, 0.886, -7.887], [-7.685, -4.436, -7.879], [-9.221, -1.77, -7.871], [-3.068, 3.56, -7.873], [-3.076, -1.76, -7.859], [-4.623, -4.446, -7.842], [-6.151, -1.785, -7.829], [-3.083, 1.773, -7.284], [-6.15, 1.782, -7.265], [-7.692, -6.214, -7.266], [-9.222, -3.549, -7.258], [-4.614, -0.868, -7.257], [-1.531, -0.883, -7.255], [-7.69, -0.892, -7.23], [-6.155, -3.559, -7.228], [-7.692, -6.213, -5.359], [-6.153, -3.554, -5.341], [-4.613, -0.877, -5.353], [-9.225, -3.551, -5.356], [-7.692, -0.889, -5.342], [-6.148, 1.779, -5.356], [-1.535, -0.884, -5.356], [-3.079, 1.776, -5.366], [-9.232, -1.776, -4.722], [-4.61, -4.438, -4.72], [-3.076, -1.772, -4.728], [-7.691, -4.44, -4.72], [-6.149, -1.773, -4.721], [-4.613, 0.893, -4.723], [-3.076, 3.551, -4.729], [-1.541, 0.891, -4.729], [-9.227, -1.776, -2.832], [-4.614, -4.44, -2.832], [-3.076, -1.776, -2.832], [-7.69, -4.44, -2.832], [-6.152, -1.776, -2.832], [-4.614, 0.888, -2.832], [-3.076, 3.552, -2.832], [-1.538, 0.888, -2.832], [-7.69, -2.664, -2.209], [-6.152, 0.0, -2.209], [-4.614, 2.664, -2.209], [-6.152, -5.327, -2.209], [-4.614, -2.664, -2.209], [-3.076, 0.0, -2.209], [-1.538, 2.664, -2.209], [0.0, 0.0, -2.209], [-7.69, -2.664, -0.315], [-6.152, 0.0, -0.315], [-4.614, 2.664, -0.315], [-6.152, -5.327, -0.315], [-4.614, -2.664, -0.315], [-3.076, 0.0, -0.315], [-1.538, 2.664, -0.315], [0.0, 0.0, -0.315], [-9.227, -1.776, 0.315], [-4.614, -4.44, 0.315], [-3.076, -1.776, 0.315], [-7.69, -4.44, 0.315], [-6.152, -1.776, 0.315], [-4.614, 0.888, 0.315], [-3.076, 3.552, 0.315], [-1.538, 0.888, 0.315], [-9.227, -1.776, 2.203], [-4.614, -4.44, 2.203], [-3.076, -1.776, 2.203], [-7.69, -4.44, 2.203], [-6.152, -1.776, 2.203], [-4.614, 0.888, 2.203], [-3.076, 3.552, 2.203], [-1.538, 0.888, 2.203], [-7.69, -6.215, 2.826], [-6.152, -3.552, 2.826], [-4.614, -0.888, 2.826], [-9.227, -3.552, 2.826], [-7.69, -0.888, 2.826], [-6.152, 1.776, 2.826], [-1.538, -0.888, 2.826], [-3.076, 1.776, 2.826], [-7.687, -6.214, 4.711], [-6.157, -3.553, 4.709], [-4.61, -0.896, 4.715], [-9.234, -3.554, 4.725], [-7.695, -0.887, 4.716], [-6.148, 1.775, 4.71], [-1.535, -0.889, 4.718], [-3.076, 1.779, 4.716], [-9.231, -1.777, 5.369], [-4.616, -4.431, 5.348], [-3.066, -1.784, 5.365], [-7.692, -4.441, 5.358], [-6.157, -1.78, 5.345], [-4.614, 0.881, 5.344], [-3.083, 3.55, 5.388], [-1.533, 0.892, 5.338], [-1.53, 0.895, 7.208], [-4.609, 0.861, 7.215], [-6.17, -1.782, 7.216], [-4.612, -4.416, 7.22], [-7.693, -4.443, 7.238], [-3.053, -1.783, 7.252], [-9.24, -1.782, 7.256], [-3.082, 3.551, 7.288], [-3.056, 0.001, 7.821], [-6.169, -0.008, 7.827], [-6.139, -5.315, 7.855], [-9.224, -5.326, 7.871], [-4.616, -2.634, 7.866], [-7.699, -2.679, 7.872], [-4.609, 2.609, 7.915], [-7.706, -7.981, 7.909], [-2.904, 0.171, 9.684], [-6.243, -0.118, 9.691], [-5.926, -5.267, 9.7], [-4.644, -2.351, 9.719], [-1.511, 2.49, 9.748], [-4.628, 2.272, 9.788], [-7.756, -2.668, 9.752], [-0.274, 0.152, 9.809], [-1.689, -1.203, 11.218], [-9.44, -3.581, 11.227], [-6.373, 1.761, 11.268], [-7.494, -5.988, 11.275], [-6.074, -3.451, 11.259], [-3.031, 1.919, 11.498], [-4.549, -0.573, 11.537], [-7.753, -0.988, 11.593], [-9.711, -1.868, 13.581], [-3.414, 3.861, 13.581], [-2.54, -0.064, 13.6], [-7.534, -3.262, 13.618], [-4.79, 1.461, 13.589], [-3.908, -2.396, 13.657], [-8.899, -5.566, 13.614], [-5.314, -4.72, 13.652], [-6.135, -0.985, 13.711], [-5.704, -2.951, 15.741], [-9.285, -3.84, 15.714], [-2.052, -2.047, 15.683], [-7.064, -5.311, 15.71], [-2.952, 1.772, 15.714], [-6.545, 0.918, 15.712], [-7.946, -1.45, 15.729], [-0.727, 0.35, 15.699], [-4.3, -0.563, 15.742], [-5.236, -4.959, 17.803], [-8.813, -5.85, 17.814], [-4.72, 1.266, 17.802], [-9.682, -1.998, 17.834], [-2.495, -0.216, 17.81], [-6.098, -1.089, 17.788], [-7.47, -3.462, 17.824], [-3.352, 3.64, 17.814], [-3.869, -2.571, 17.805], [-7.834, -1.654, 19.924], [-0.692, 0.124, 19.906], [-4.266, -0.746, 19.879], [-9.226, -4.017, 19.904], [-2.055, -2.205, 19.883], [-5.627, -3.11, 19.872], [-6.973, -5.469, 19.921], [-2.932, 1.633, 19.923], [-6.511, 0.739, 19.919]]}, "structure_relaxed_in_r2scan": {"lattice_angstrom": [[-3.076, 5.327, 0.0], [-7.689, -7.991, 0.0], [1.373, 4.333, 36.666]], "species": ["Pd", "Pd", "Ta", "Pd", "Pd", "Ta", "Pd", "Pd", "Ta", "Si", "Si", "Pd", "Pd", "Pd", "Pd", "Pd", "Ta", "Pd", "Si", "Si", "Si", "Si", "Si", "Si", "Si", "Si", "C", "C", "C", "C", "C", "C", "C", "C", "Si", "Si", "Si", "Si", "Si", "Si", "Si", "Si", "C", "C", "C", "C", "C", "C", "C", "C", "Si", "Si", "Si", "Si", "Si", "Si", "Si", "Si", "C", "C", "C", "C", "C", "C", "C", "C", "Si", "Si", "Si", "Si", "Si", "Si", "Si", "Si", "C", "C", "C", "C", "C", "C", "C", "C", "Si", "Si", "Si", "Si", "Si", "Si", "Si", "Si", "C", "C", "C", "C", "C", "C", "C", "C", "Si", "Si", "Si", "Si", "Si", "Si", "Si", "Si", "C", "C", "C", "C", "C", "C", "C", "C", "Si", "Si", "Si", "Si", "Si", "Si", "Si", "Si", "C", "C", "C", "C", "C", "C", "C", "C", "Si", "Si", "Si", "Si", "Si", "Si", "Si", "Si", "C", "C", "C", "C", "C", "C", "C", "C", "Si", "Si", "Si", "Si", "Si", "Si", "Si", "Si", "Pd", "Pd", "Pd", "Pd", "Pd", "Pd", "Ta", "Ta", "Pd", "Ta", "Pd", "Ta", "Pd", "Ta", "Pd", "Pd", "Pd", "Pd", "Pd", "Pd", "Ta", "Ta", "Ta", "Pd", "Pd", "Pd", "Pd", "Pd", "Pd", "Ta", "Ta", "Ta", "Pd", "Pd", "Pd", "Pd", "Pd", "Pd", "Ta", "Ta", "Ta", "Pd", "Pd", "Pd"], "cartesian_positions_angstrom": [[-1.069, 0.015, -14.751], [-8.293, -1.778, -14.728], [-2.478, -2.382, -14.783], [-3.354, 1.572, -14.732], [-7.394, -5.513, -14.676], [-6.087, -3.179, -14.643], [-4.697, -0.832, -14.654], [-6.922, 0.67, -14.643], [-9.616, -4.14, -14.577], [-2.832, -0.342, -12.938], [-5.593, -5.229, -12.858], [-4.269, -2.754, -12.708], [-1.645, 1.917, -12.666], [-10.052, -2.146, -12.641], [-3.99, 3.513, -12.653], [-6.658, -1.259, -12.536], [-4.992, 0.945, -12.478], [-7.775, -3.79, -12.58], [-10.73, -2.655, -10.44], [-3.059, -0.003, -10.432], [-6.12, -5.312, -10.412], [-4.607, 2.76, -10.418], [-9.222, -5.323, -10.438], [-7.662, -2.618, -10.434], [-6.235, -0.067, -10.383], [-4.599, -2.672, -10.373], [-4.635, 0.915, -9.904], [-7.681, -4.433, -9.801], [-1.532, 0.881, -9.787], [-9.203, -1.752, -9.759], [-3.045, 3.574, -9.749], [-3.078, -1.742, -9.744], [-4.622, -4.437, -9.712], [-6.132, -1.804, -9.68], [-4.63, 0.904, -7.921], [-1.538, 0.889, -7.889], [-7.687, -4.43, -7.888], [-9.22, -1.763, -7.872], [-3.067, 3.568, -7.873], [-3.078, -1.751, -7.868], [-4.626, -4.438, -7.85], [-6.155, -1.782, -7.829], [-3.087, 1.778, -7.279], [-6.154, 1.789, -7.263], [-7.695, -6.209, -7.259], [-9.221, -3.543, -7.248], [-4.618, -0.862, -7.254], [-1.534, -0.88, -7.244], [-7.691, -0.884, -7.22], [-6.158, -3.556, -7.219], [-7.693, -6.211, -5.359], [-6.156, -3.553, -5.34], [-4.615, -0.874, -5.355], [-9.225, -3.548, -5.354], [-7.693, -0.886, -5.341], [-6.149, 1.781, -5.359], [-1.536, -0.882, -5.355], [-3.082, 1.777, -5.368], [-9.232, -1.773, -4.716], [-4.61, -4.434, -4.716], [-3.077, -1.77, -4.724], [-7.692, -4.439, -4.714], [-6.149, -1.772, -4.716], [-4.614, 0.896, -4.719], [-3.075, 3.553, -4.725], [-1.542, 0.894, -4.724], [-9.227, -1.776, -2.832], [-4.614, -4.44, -2.832], [-3.076, -1.776, -2.832], [-7.69, -4.44, -2.832], [-6.152, -1.776, -2.832], [-4.614, 0.888, -2.832], [-3.076, 3.552, -2.832], [-1.538, 0.888, -2.832], [-7.69, -2.664, -2.209], [-6.152, 0.0, -2.209], [-4.614, 2.664, -2.209], [-6.152, -5.327, -2.209], [-4.614, -2.664, -2.209], [-3.076, 0.0, -2.209], [-1.538, 2.664, -2.209], [0.0, 0.0, -2.209], [-7.69, -2.664, -0.315], [-6.152, 0.0, -0.315], [-4.614, 2.664, -0.315], [-6.152, -5.327, -0.315], [-4.614, -2.664, -0.315], [-3.076, 0.0, -0.315], [-1.538, 2.664, -0.315], [0.0, 0.0, -0.315], [-9.227, -1.776, 0.315], [-4.614, -4.44, 0.315], [-3.076, -1.776, 0.315], [-7.69, -4.44, 0.315], [-6.152, -1.776, 0.315], [-4.614, 0.888, 0.315], [-3.076, 3.552, 0.315], [-1.538, 0.888, 0.315], [-9.227, -1.776, 2.203], [-4.614, -4.44, 2.203], [-3.076, -1.776, 2.203], [-7.69, -4.44, 2.203], [-6.152, -1.776, 2.203], [-4.614, 0.888, 2.203], [-3.076, 3.552, 2.203], [-1.538, 0.888, 2.203], [-7.69, -6.215, 2.826], [-6.152, -3.552, 2.826], [-4.614, -0.888, 2.826], [-9.227, -3.552, 2.826], [-7.69, -0.888, 2.826], [-6.152, 1.776, 2.826], [-1.538, -0.888, 2.826], [-3.076, 1.776, 2.826], [-7.686, -6.22, 4.711], [-6.154, -3.556, 4.71], [-4.606, -0.9, 4.722], [-9.233, -3.557, 4.727], [-7.694, -0.89, 4.722], [-6.147, 1.77, 4.719], [-1.534, -0.895, 4.723], [-3.075, 1.774, 4.722], [-9.23, -1.78, 5.366], [-4.614, -4.433, 5.351], [-3.063, -1.789, 5.375], [-7.688, -4.446, 5.344], [-6.153, -1.784, 5.341], [-4.611, 0.876, 5.349], [-3.081, 3.546, 5.384], [-1.528, 0.887, 5.333], [-1.523, 0.886, 7.205], [-4.602, 0.85, 7.23], [-6.163, -1.787, 7.216], [-4.613, -4.426, 7.233], [-7.689, -4.448, 7.223], [-3.047, -1.79, 7.278], [-9.235, -1.787, 7.262], [-3.078, 3.54, 7.294], [-3.039, 0.0, 7.829], [-6.17, -0.018, 7.832], [-6.143, -5.318, 7.852], [-9.216, -5.336, 7.857], [-4.615, -2.641, 7.885], [-7.691, -2.686, 7.852], [-4.599, 2.594, 7.938], [-7.697, -7.987, 7.907], [-2.813, 0.164, 9.699], [-6.24, -0.15, 9.699], [-6.023, -5.249, 9.715], [-4.669, -2.371, 9.748], [-1.468, 2.588, 9.731], [-4.615, 2.204, 9.822], [-7.708, -2.73, 9.727], [-0.302, 0.109, 9.804], [-1.716, -1.288, 11.261], [-9.427, -3.539, 11.237], [-6.396, 1.699, 11.28], [-7.553, -6.061, 11.279], [-6.068, -3.448, 11.291], [-2.936, 1.942, 11.474], [-4.503, -0.512, 11.495], [-7.815, -1.03, 11.561], [-9.725, -1.845, 13.579], [-3.401, 3.898, 13.573], [-2.548, -0.039, 13.567], [-7.536, -3.216, 13.654], [-4.791, 1.508, 13.573], [-3.934, -2.342, 13.629], [-8.869, -5.542, 13.661], [-5.328, -4.717, 13.641], [-6.133, -0.922, 13.659], [-5.716, -2.916, 15.701], [-9.288, -3.791, 15.717], [-2.055, -2.009, 15.648], [-7.076, -5.288, 15.726], [-2.948, 1.819, 15.697], [-6.533, 0.97, 15.676], [-7.933, -1.398, 15.714], [-0.745, 0.375, 15.698], [-4.294, -0.526, 15.728], [-5.224, -4.923, 17.784], [-8.83, -5.81, 17.796], [-4.751, 1.289, 17.78], [-9.681, -1.97, 17.822], [-2.516, -0.164, 17.788], [-6.105, -1.04, 17.776], [-7.452, -3.427, 17.82], [-3.386, 3.672, 17.808], [-3.881, -2.525, 17.79], [-7.817, -1.618, 19.897], [-0.724, 0.162, 19.87], [-4.269, -0.702, 19.867], [-9.231, -3.962, 19.873], [-2.078, -2.171, 19.871], [-5.624, -3.065, 19.858], [-6.975, -5.435, 19.901], [-2.958, 1.684, 19.916], [-6.516, 0.778, 19.929]]}}, {"contact_face": "(110)", "contact_strains_percent": [-2.0, -3.6], "area_angstrom2": 57.4, "formula": "C56Pd38Si63Ta14", "electron_barrier_eV": 1.53, "hole_barrier_eV": 1.61, "interface_energy_J_per_m2": 1.25, "rough_electron_barrier_at_the_opposite_face_eV": 1.6, "k_mesh": [4, 4, 1], "largest_force_eV_per_angstrom": 0.107, "relaxation_settled": true, "thickest_mixed_layer_angstrom": 2.1, "contact_atoms": 52, "contact_atoms_over_3.6_angstrom_from_the_semiconductors": 32, "structure_from_the_learned_potential": {"lattice_angstrom": [[6.152, 5.327, 0.0], [-7.689, 2.664, 0.0], [1.219, -0.184, 36.05]], "species": ["Ta", "Pd", "Ta", "Pd", "Pd", "Pd", "Pd", "Pd", "Ta", "Ta", "Pd", "Pd", "Pd", "Pd", "Pd", "Ta", "Pd", "Pd", "Si", "Si", "Si", "Si", "Si", "Si", "Si", "C", "C", "C", "C", "C", "C", "C", "Si", "Si", "Si", "Si", "Si", "Si", "Si", "C", "C", "C", "C", "C", "C", "C", "Si", "Si", "Si", "Si", "Si", "Si", "Si", "C", "C", "C", "C", "C", "C", "C", "Si", "Si", "Si", "Si", "Si", "Si", "Si", "C", "C", "C", "C", "C", "C", "C", "Si", "Si", "Si", "Si", "Si", "Si", "Si", "C", "C", "C", "C", "C", "C", "C", "Si", "Si", "Si", "Si", "Si", "Si", "Si", "C", "C", "C", "C", "C", "C", "C", "Si", "Si", "Si", "Si", "Si", "Si", "Si", "C", "C", "C", "C", "C", "C", "C", "Si", "Si", "Si", "Si", "Si", "Si", "Si", "C", "C", "C", "C", "C", "C", "C", "Si", "Si", "Si", "Si", "Si", "Si", "Pd", "Pd", "Pd", "Pd", "Pd", "Pd", "Pd", "Si", "Pd", "Pd", "Pd", "Ta", "Ta", "Pd", "Pd", "Pd", "Ta", "Pd", "Pd", "Pd", "Ta", "Ta", "Ta", "Pd", "Pd", "Pd", "Pd", "Pd", "Pd", "Ta", "Ta", "Ta", "Pd", "Pd", "Pd"], "cartesian_positions_angstrom": [[-2.503, 5.737, -15.209], [2.638, 3.947, -15.064], [0.577, 2.167, -15.06], [4.683, 5.736, -15.045], [-1.987, 3.068, -15.08], [0.075, 4.827, -15.073], [-0.412, 7.485, -15.125], [-4.547, 3.933, -15.1], [2.142, 6.594, -14.987], [-1.376, 4.446, -12.878], [3.226, 5.316, -12.706], [1.188, 3.526, -12.697], [-1.879, 7.168, -12.752], [-3.464, 2.678, -12.663], [-3.89, 5.318, -12.688], [-5.991, 3.509, -12.686], [-0.898, 1.838, -12.623], [0.595, 6.185, -12.646], [6.095, 5.301, -10.467], [1.535, 2.729, -10.438], [-4.56, 2.618, -10.437], [3.068, 5.339, -10.377], [-3.089, 5.323, -10.398], [-1.523, 2.676, -10.392], [-0.003, 5.344, -10.39], [-6.152, 3.553, -9.926], [3.074, 3.564, -9.747], [-1.544, 0.892, -9.755], [0.003, 3.568, -9.739], [-3.07, 3.55, -9.743], [-1.555, 6.213, -9.748], [1.543, 6.212, -9.729], [-6.15, 3.554, -7.934], [-1.537, 0.888, -7.864], [0.003, 3.561, -7.86], [3.074, 3.557, -7.859], [-3.069, 3.551, -7.858], [-1.544, 6.216, -7.866], [1.542, 6.218, -7.852], [-4.622, 4.435, -7.272], [0.012, 1.773, -7.273], [-0.003, 7.117, -7.272], [4.611, 4.441, -7.244], [1.539, 4.444, -7.238], [-3.07, 1.778, -7.24], [-1.537, 4.442, -7.238], [0.007, 1.774, -5.362], [1.538, 4.442, -5.347], [-4.619, 4.438, -5.361], [4.614, 4.441, -5.35], [-3.073, 1.778, -5.348], [-1.537, 4.442, -5.348], [-0.001, 7.112, -5.362], [-6.151, 3.553, -4.722], [3.076, 3.55, -4.723], [-3.079, 3.556, -4.723], [-1.534, 6.219, -4.723], [-1.533, 0.89, -4.723], [0.0, 3.549, -4.723], [1.536, 6.22, -4.723], [-6.152, 3.552, -2.832], [3.076, 3.552, -2.832], [-3.076, 3.552, -2.832], [-1.538, 6.215, -2.832], [-1.538, 0.888, -2.832], [0.0, 3.552, -2.832], [1.538, 6.215, -2.832], [-4.614, 2.664, -2.209], [-3.076, 5.327, -2.209], [-1.538, 2.664, -2.209], [0.0, 5.327, -2.209], [0.0, 0.0, -2.209], [1.538, 2.664, -2.209], [3.076, 5.327, -2.209], [-4.614, 2.664, -0.315], [-3.076, 5.327, -0.315], [-1.538, 2.664, -0.315], [0.0, 5.327, -0.315], [0.0, 0.0, -0.315], [1.538, 2.664, -0.315], [3.076, 5.327, -0.315], [-6.152, 3.552, 0.315], [3.076, 3.552, 0.315], [-3.076, 3.552, 0.315], [-1.538, 6.215, 0.315], [-1.538, 0.888, 0.315], [0.0, 3.552, 0.315], [1.538, 6.215, 0.315], [-6.152, 3.552, 2.203], [3.076, 3.552, 2.203], [-3.076, 3.552, 2.203], [-1.538, 6.215, 2.203], [-1.538, 0.888, 2.203], [0.0, 3.552, 2.203], [1.538, 6.215, 2.203], [0.0, 1.776, 2.826], [1.538, 4.44, 2.826], [-4.614, 4.44, 2.826], [4.614, 4.44, 2.826], [-3.076, 1.776, 2.826], [-1.538, 4.44, 2.826], [0.0, 7.103, 2.826], [-0.006, 1.775, 4.71], [1.543, 4.437, 4.722], [-4.612, 4.441, 4.718], [4.617, 4.439, 4.724], [-3.077, 1.778, 4.727], [-1.542, 4.442, 4.72], [0.003, 7.097, 4.716], [-6.154, 3.543, 5.314], [3.089, 3.552, 5.359], [-3.078, 3.553, 5.378], [-1.533, 6.215, 5.373], [-1.545, 0.886, 5.366], [-0.009, 3.554, 5.326], [1.542, 6.215, 5.37], [0.016, 3.534, 7.202], [-6.166, 3.573, 7.184], [1.538, 6.216, 7.265], [-1.549, 0.874, 7.259], [-1.518, 6.222, 7.27], [-3.081, 3.546, 7.278], [3.062, 3.532, 7.259], [1.528, 2.656, 7.757], [0.012, 5.302, 7.868], [-1.532, 2.656, 7.866], [-0.001, 0.016, 7.859], [-4.647, 2.68, 7.872], [3.07, 5.308, 7.906], [-3.053, 5.332, 7.906], [0.258, 5.052, 9.73], [0.198, 0.321, 9.72], [-1.304, 2.617, 9.737], [-5.009, 2.89, 9.727], [2.831, 5.094, 9.783], [-2.871, 5.308, 9.773], [1.382, 2.564, 9.901], [-1.672, 0.826, 11.205], [-3.206, 3.443, 11.142], [-1.342, 6.445, 11.165], [1.505, 6.41, 11.253], [3.551, 3.591, 11.486], [-0.455, 3.797, 11.618], [-5.555, 4.395, 12.011], [-6.651, 3.403, 13.835], [2.589, 5.236, 13.698], [-0.004, 6.068, 13.634], [-2.585, 7.044, 13.776], [-4.098, 2.536, 13.675], [-1.52, 1.731, 13.873], [-2.084, 4.404, 13.645], [-4.6, 5.234, 14.049], [0.545, 3.45, 13.963], [-1.662, 8.04, 16.225], [1.435, 4.491, 16.231], [-3.194, 3.581, 16.024], [-5.715, 4.422, 16.326], [3.516, 6.229, 16.186], [-1.124, 5.363, 16.093], [-3.662, 6.291, 16.334], [-0.601, 2.742, 16.282], [0.936, 7.16, 16.016], [-1.485, 1.593, 18.646], [0.075, 6.053, 18.455], [-4.554, 5.145, 18.673], [0.54, 3.46, 18.634], [-4.062, 2.543, 18.526], [-2.517, 6.994, 18.65], [2.663, 5.181, 18.646], [-1.979, 4.277, 18.467], [-6.579, 3.396, 18.665]]}, "structure_relaxed_in_r2scan": {"lattice_angstrom": [[6.152, 5.327, 0.0], [-7.689, 2.664, 0.0], [1.033, -0.049, 36.035]], "species": ["Ta", "Pd", "Ta", "Pd", "Pd", "Pd", "Pd", "Pd", "Ta", "Ta", "Pd", "Pd", "Pd", "Pd", "Pd", "Ta", "Pd", "Pd", "Si", "Si", "Si", "Si", "Si", "Si", "Si", "C", "C", "C", "C", "C", "C", "C", "Si", "Si", "Si", "Si", "Si", "Si", "Si", "C", "C", "C", "C", "C", "C", "C", "Si", "Si", "Si", "Si", "Si", "Si", "Si", "C", "C", "C", "C", "C", "C", "C", "Si", "Si", "Si", "Si", "Si", "Si", "Si", "C", "C", "C", "C", "C", "C", "C", "Si", "Si", "Si", "Si", "Si", "Si", "Si", "C", "C", "C", "C", "C", "C", "C", "Si", "Si", "Si", "Si", "Si", "Si", "Si", "C", "C", "C", "C", "C", "C", "C", "Si", "Si", "Si", "Si", "Si", "Si", "Si", "C", "C", "C", "C", "C", "C", "C", "Si", "Si", "Si", "Si", "Si", "Si", "Si", "C", "C", "C", "C", "C", "C", "C", "Si", "Si", "Si", "Si", "Si", "Si", "Pd", "Pd", "Pd", "Pd", "Pd", "Pd", "Pd", "Si", "Pd", "Pd", "Pd", "Ta", "Ta", "Pd", "Pd", "Pd", "Ta", "Pd", "Pd", "Pd", "Ta", "Ta", "Ta", "Pd", "Pd", "Pd", "Pd", "Pd", "Pd", "Ta", "Ta", "Ta", "Pd", "Pd", "Pd"], "cartesian_positions_angstrom": [[-2.426, 5.636, -15.148], [2.713, 3.846, -15.066], [0.653, 2.056, -15.005], [4.736, 5.639, -15.068], [-1.896, 2.955, -15.039], [0.168, 4.725, -15.062], [-0.345, 7.38, -15.131], [-4.463, 3.823, -15.108], [2.207, 6.507, -14.957], [-1.372, 4.44, -12.878], [3.256, 5.274, -12.745], [1.235, 3.493, -12.716], [-1.841, 7.164, -12.766], [-3.453, 2.632, -12.666], [-3.866, 5.305, -12.719], [-5.986, 3.486, -12.703], [-0.888, 1.806, -12.643], [0.63, 6.136, -12.658], [6.1, 5.308, -10.47], [1.532, 2.715, -10.444], [-4.552, 2.616, -10.432], [3.07, 5.339, -10.401], [-3.095, 5.331, -10.412], [-1.529, 2.665, -10.413], [0.008, 5.358, -10.392], [-6.144, 3.547, -9.903], [3.068, 3.564, -9.747], [-1.547, 0.893, -9.748], [-0.005, 3.569, -9.753], [-3.064, 3.558, -9.741], [-1.554, 6.212, -9.745], [1.55, 6.212, -9.717], [-6.15, 3.553, -7.93], [-1.541, 0.886, -7.868], [-0.003, 3.562, -7.868], [3.072, 3.556, -7.866], [-3.069, 3.55, -7.862], [-1.548, 6.212, -7.867], [1.544, 6.216, -7.849], [-4.621, 4.435, -7.265], [0.007, 1.775, -7.271], [-0.003, 7.114, -7.267], [4.61, 4.44, -7.237], [1.536, 4.44, -7.234], [-3.071, 1.78, -7.231], [-1.539, 4.441, -7.231], [0.005, 1.773, -5.362], [1.536, 4.44, -5.348], [-4.62, 4.435, -5.36], [4.612, 4.439, -5.35], [-3.072, 1.778, -5.347], [-1.537, 4.44, -5.346], [-0.001, 7.111, -5.362], [-6.154, 3.552, -4.721], [3.074, 3.548, -4.721], [-3.079, 3.555, -4.719], [-1.536, 6.219, -4.72], [-1.535, 0.889, -4.72], [-0.0, 3.548, -4.72], [1.536, 6.219, -4.722], [-6.152, 3.552, -2.832], [3.076, 3.552, -2.832], [-3.076, 3.552, -2.832], [-1.538, 6.215, -2.832], [-1.538, 0.888, -2.832], [0.0, 3.552, -2.832], [1.538, 6.215, -2.832], [-4.614, 2.664, -2.209], [-3.076, 5.327, -2.209], [-1.538, 2.664, -2.209], [0.0, 5.327, -2.209], [0.0, 0.0, -2.209], [1.538, 2.664, -2.209], [3.076, 5.327, -2.209], [-4.614, 2.664, -0.315], [-3.076, 5.327, -0.315], [-1.538, 2.664, -0.315], [0.0, 5.327, -0.315], [0.0, 0.0, -0.315], [1.538, 2.664, -0.315], [3.076, 5.327, -0.315], [-6.152, 3.552, 0.315], [3.076, 3.552, 0.315], [-3.076, 3.552, 0.315], [-1.538, 6.215, 0.315], [-1.538, 0.888, 0.315], [0.0, 3.552, 0.315], [1.538, 6.215, 0.315], [-6.152, 3.552, 2.203], [3.076, 3.552, 2.203], [-3.076, 3.552, 2.203], [-1.538, 6.215, 2.203], [-1.538, 0.888, 2.203], [0.0, 3.552, 2.203], [1.538, 6.215, 2.203], [0.0, 1.776, 2.826], [1.538, 4.44, 2.826], [-4.614, 4.44, 2.826], [4.614, 4.44, 2.826], [-3.076, 1.776, 2.826], [-1.538, 4.44, 2.826], [0.0, 7.103, 2.826], [-0.004, 1.776, 4.713], [1.539, 4.437, 4.723], [-4.617, 4.444, 4.721], [4.611, 4.439, 4.724], [-3.074, 1.778, 4.725], [-1.542, 4.442, 4.722], [0.002, 7.095, 4.716], [-6.156, 3.541, 5.317], [3.082, 3.553, 5.364], [-3.082, 3.555, 5.369], [-1.54, 6.218, 5.359], [-1.541, 0.886, 5.363], [-0.009, 3.553, 5.334], [1.546, 6.215, 5.36], [0.019, 3.534, 7.215], [-6.165, 3.573, 7.189], [1.539, 6.212, 7.246], [-1.536, 0.882, 7.256], [-1.534, 6.221, 7.25], [-3.085, 3.551, 7.271], [3.056, 3.533, 7.272], [1.524, 2.653, 7.78], [0.007, 5.315, 7.845], [-1.534, 2.666, 7.865], [0.003, 0.004, 7.853], [-4.645, 2.664, 7.854], [3.077, 5.319, 7.898], [-3.059, 5.332, 7.905], [0.075, 5.196, 9.708], [0.202, 0.25, 9.718], [-1.407, 2.683, 9.733], [-4.978, 2.79, 9.71], [2.972, 5.212, 9.774], [-2.922, 5.291, 9.78], [1.376, 2.384, 9.926], [-1.555, 0.884, 11.221], [-3.261, 3.408, 11.171], [-1.412, 6.443, 11.233], [1.5, 6.268, 11.222], [3.474, 3.64, 11.465], [-0.414, 3.82, 11.56], [-5.514, 4.308, 12.007], [-6.669, 3.361, 13.844], [2.584, 5.178, 13.8], [-0.015, 6.026, 13.625], [-2.591, 6.969, 13.793], [-4.088, 2.448, 13.644], [-1.539, 1.654, 13.94], [-2.077, 4.324, 13.626], [-4.595, 5.16, 14.025], [0.527, 3.394, 13.934], [-1.631, 7.918, 16.234], [1.434, 4.383, 16.264], [-3.186, 3.483, 16.006], [-5.714, 4.343, 16.311], [3.523, 6.134, 16.224], [-1.114, 5.264, 16.097], [-3.652, 6.185, 16.31], [-0.579, 2.629, 16.298], [0.962, 7.048, 16.003], [-1.561, 1.603, 18.672], [0.034, 6.032, 18.446], [-4.613, 5.133, 18.661], [0.497, 3.426, 18.677], [-4.117, 2.531, 18.529], [-2.551, 6.938, 18.677], [2.606, 5.174, 18.662], [-2.031, 4.262, 18.437], [-6.646, 3.377, 18.651]]}}, {"contact_face": "(011)", "contact_strains_percent": [1.6, -3.4], "area_angstrom2": 65.5, "formula": "C64Pd40Si73Ta15", "electron_barrier_eV": 1.63, "hole_barrier_eV": 1.5, "interface_energy_J_per_m2": 1.69, "rough_electron_barrier_at_the_opposite_face_eV": 1.3, "k_mesh": [4, 4, 1], "largest_force_eV_per_angstrom": 0.092, "relaxation_settled": true, "thickest_mixed_layer_angstrom": 1.1, "contact_atoms": 55, "contact_atoms_over_3.6_angstrom_from_the_semiconductors": 31, "structure_from_the_learned_potential": {"lattice_angstrom": [[-6.152, 0.0, 0.0], [-3.076, -10.655, 0.0], [0.626, -4.211, 35.346]], "species": ["Ta", "Ta", "Ta", "Ta", "Ta", "Pd", "Pd", "Pd", "Pd", "Pd", "Si", "Pd", "Pd", "Pd", "Pd", "Si", "Si", "Si", "Si", "Si", "Si", "Si", "Si", "C", "C", "C", "C", "C", "C", "C", "C", "Si", "Si", "Si", "Si", "Si", "Si", "Si", "Si", "C", "C", "C", "C", "C", "C", "C", "C", "Si", "Si", "Si", "Si", "Si", "Si", "Si", "Si", "C", "C", "C", "C", "C", "C", "C", "C", "Si", "Si", "Si", "Si", "Si", "Si", "Si", "Si", "C", "C", "C", "C", "C", "C", "C", "C", "Si", "Si", "Si", "Si", "Si", "Si", "Si", "Si", "C", "C", "C", "C", "C", "C", "C", "C", "Si", "Si", "Si", "Si", "Si", "Si", "Si", "Si", "C", "C", "C", "C", "C", "C", "C", "C", "Si", "Si", "Si", "Si", "Si", "Si", "Si", "Si", "C", "C", "C", "C", "C", "C", "C", "C", "Si", "Si", "Si", "Si", "Si", "Si", "Si", "Si", "C", "C", "C", "C", "C", "C", "C", "C", "Si", "Si", "Si", "Pd", "Si", "Si", "Si", "Si", "Si", "Pd", "Pd", "Pd", "Pd", "Pd", "Pd", "Pd", "Pd", "Pd", "Pd", "Ta", "Ta", "Ta", "Ta", "Ta", "Pd", "Pd", "Pd", "Pd", "Pd", "Pd", "Pd", "Pd", "Pd", "Pd", "Ta", "Ta", "Ta", "Ta", "Ta", "Pd", "Pd", "Pd", "Pd", "Pd", "Pd", "Pd", "Pd", "Pd", "Pd"], "cartesian_positions_angstrom": [[-2.276, -2.424, -14.683], [-6.571, -4.586, -14.6], [-4.685, -6.758, -14.524], [-2.808, -8.839, -14.484], [-4.063, -0.289, -14.485], [-7.082, -7.06, -13.212], [-5.246, -9.17, -13.16], [-0.386, -0.633, -13.163], [-4.777, -2.768, -13.139], [-2.689, -4.802, -13.101], [-0.962, -3.02, -12.557], [-5.205, -5.22, -12.334], [-2.878, -1.23, -12.213], [-3.398, -7.326, -12.185], [-7.782, -9.619, -12.105], [-4.605, -2.637, -10.542], [-3.082, -5.314, -10.508], [-0.023, -0.016, -10.48], [-7.702, -7.959, -10.379], [-4.65, -8.01, -10.379], [-1.479, -2.688, -10.324], [-6.142, -10.598, -10.304], [-6.192, -5.354, -10.303], [-4.616, -4.413, -9.828], [-3.06, -1.784, -9.791], [-6.107, -1.761, -9.776], [-3.09, -7.077, -9.761], [-4.594, -9.759, -9.756], [-6.168, -7.124, -9.742], [-1.566, -4.469, -9.741], [-7.709, -9.754, -9.731], [-4.614, -4.428, -7.899], [-6.129, -1.768, -7.885], [-3.072, -1.772, -7.878], [-3.084, -7.094, -7.866], [-4.601, -9.766, -7.857], [-1.551, -4.449, -7.855], [-7.698, -9.759, -7.849], [-6.157, -7.11, -7.844], [-6.153, -3.55, -7.272], [-4.619, -6.203, -7.263], [-3.083, -3.547, -7.262], [-1.527, -0.891, -7.265], [-4.603, -0.883, -7.253], [-6.148, -8.885, -7.246], [-3.078, -8.868, -7.243], [-7.695, -6.221, -7.243], [-4.615, -6.208, -5.354], [-3.079, -3.548, -5.355], [-1.533, -0.89, -5.357], [-3.076, -8.874, -5.344], [-7.692, -6.215, -5.345], [-6.15, -3.55, -5.362], [-4.61, -0.887, -5.351], [-6.149, -8.88, -5.345], [-3.079, -7.099, -4.722], [-1.538, -4.436, -4.729], [-6.149, -1.776, -4.728], [-7.689, -9.766, -4.723], [-6.15, -7.102, -4.725], [-4.615, -4.436, -4.726], [-3.072, -1.774, -4.726], [-4.612, -9.769, -4.724], [-3.076, -7.103, -2.832], [-1.538, -4.44, -2.832], [-6.152, -1.776, -2.832], [-7.69, -9.767, -2.832], [-6.152, -7.103, -2.832], [-4.614, -4.44, -2.832], [-3.076, -1.776, -2.832], [-4.614, -9.767, -2.832], [-7.69, -7.991, -2.209], [-6.152, -5.327, -2.209], [-4.614, -2.664, -2.209], [-6.152, -10.655, -2.209], [-4.614, -7.991, -2.209], [-3.076, -5.327, -2.209], [-1.538, -2.664, -2.209], [0.0, 0.0, -2.209], [-7.69, -7.991, -0.315], [-6.152, -5.327, -0.315], [-4.614, -2.664, -0.315], [-6.152, -10.655, -0.315], [-4.614, -7.991, -0.315], [-3.076, -5.327, -0.315], [-1.538, -2.664, -0.315], [0.0, 0.0, -0.315], [-3.076, -7.103, 0.315], [-1.538, -4.44, 0.315], [-6.152, -1.776, 0.315], [-7.69, -9.767, 0.315], [-6.152, -7.103, 0.315], [-4.614, -4.44, 0.315], [-3.076, -1.776, 0.315], [-4.614, -9.767, 0.315], [-3.076, -7.103, 2.203], [-1.538, -4.44, 2.203], [-6.152, -1.776, 2.203], [-7.69, -9.767, 2.203], [-6.152, -7.103, 2.203], [-4.614, -4.44, 2.203], [-3.076, -1.776, 2.203], [-4.614, -9.767, 2.203], [-4.614, -6.215, 2.826], [-3.076, -3.552, 2.826], [-1.538, -0.888, 2.826], [-3.076, -8.879, 2.826], [-7.69, -6.215, 2.826], [-6.152, -3.552, 2.826], [-4.614, -0.888, 2.826], [-6.152, -8.879, 2.826], [-4.606, -6.21, 4.728], [-3.086, -3.551, 4.721], [-1.541, -0.888, 4.719], [-3.067, -8.881, 4.718], [-7.686, -6.221, 4.709], [-6.149, -3.544, 4.73], [-4.622, -0.893, 4.73], [-6.15, -8.885, 4.725], [-3.064, -7.112, 5.358], [-1.54, -4.446, 5.32], [-6.17, -1.762, 5.375], [-7.692, -9.775, 5.376], [-6.147, -7.105, 5.337], [-4.619, -4.439, 5.383], [-3.076, -1.773, 5.343], [-4.6, -9.765, 5.344], [-1.549, -4.472, 7.186], [-6.139, -7.103, 7.213], [-4.584, -9.752, 7.228], [-3.106, -1.791, 7.237], [-3.055, -7.127, 7.254], [-7.685, -9.778, 7.282], [-4.633, -4.424, 7.314], [-6.166, -1.774, 7.297], [-4.634, -2.643, 7.822], [-6.112, -10.649, 7.824], [-3.08, -5.36, 7.836], [-1.574, -2.707, 7.826], [-4.604, -7.974, 7.852], [-6.179, -5.343, 7.875], [-7.65, -8.008, 7.884], [-3.076, -10.629, 7.983], [-1.726, -3.08, 9.641], [-5.838, -10.468, 9.659], [-2.79, -5.343, 9.688], [-4.888, -1.626, 9.762], [-4.825, -8.058, 9.751], [-7.256, -7.977, 9.758], [-6.525, -5.508, 9.762], [-3.42, -10.317, 9.999], [-3.961, -3.405, 10.837], [-4.563, -5.78, 11.181], [-2.935, -7.967, 11.194], [-2.165, -1.485, 11.258], [-7.329, -10.018, 11.317], [-6.371, -3.636, 11.345], [-7.125, -6.2, 12.49], [-5.339, -8.312, 12.53], [-3.51, -10.446, 12.596], [-4.64, -1.863, 12.638], [-2.716, -4.056, 12.667], [-3.449, -6.585, 13.738], [-7.774, -8.651, 13.776], [-5.271, -4.442, 13.776], [-2.862, -0.119, 13.802], [-0.964, -2.259, 13.82], [-5.289, -0.498, 14.966], [-4.066, -9.039, 14.938], [-1.551, -4.804, 14.972], [-3.423, -2.638, 14.971], [-5.896, -6.919, 14.925], [-6.531, -9.417, 16.122], [-2.229, -7.286, 16.106], [-5.896, -3.024, 16.127], [-1.604, -0.888, 16.132], [-4.064, -5.154, 16.093], [-2.194, -3.391, 17.312], [-4.053, -1.258, 17.329], [-4.665, -7.655, 17.311], [-6.49, -5.526, 17.322], [-8.983, -9.778, 17.323], [-6.505, -1.635, 18.498], [-5.284, -10.166, 18.489], [-2.842, -5.866, 18.441], [-4.66, -3.754, 18.502], [-7.138, -8.026, 18.446], [-7.763, -10.542, 19.724], [-3.447, -8.428, 19.745], [-7.13, -4.125, 19.714], [-2.82, -2.015, 19.713], [-5.267, -6.264, 19.722]]}, "structure_relaxed_in_r2scan": {"lattice_angstrom": [[-6.152, 0.0, 0.0], [-3.076, -10.655, 0.0], [0.648, -4.19, 35.378]], "species": ["Ta", "Ta", "Ta", "Ta", "Ta", "Pd", "Pd", "Pd", "Pd", "Pd", "Si", "Pd", "Pd", "Pd", "Pd", "Si", "Si", "Si", "Si", "Si", "Si", "Si", "Si", "C", "C", "C", "C", "C", "C", "C", "C", "Si", "Si", "Si", "Si", "Si", "Si", "Si", "Si", "C", "C", "C", "C", "C", "C", "C", "C", "Si", "Si", "Si", "Si", "Si", "Si", "Si", "Si", "C", "C", "C", "C", "C", "C", "C", "C", "Si", "Si", "Si", "Si", "Si", "Si", "Si", "Si", "C", "C", "C", "C", "C", "C", "C", "C", "Si", "Si", "Si", "Si", "Si", "Si", "Si", "Si", "C", "C", "C", "C", "C", "C", "C", "C", "Si", "Si", "Si", "Si", "Si", "Si", "Si", "Si", "C", "C", "C", "C", "C", "C", "C", "C", "Si", "Si", "Si", "Si", "Si", "Si", "Si", "Si", "C", "C", "C", "C", "C", "C", "C", "C", "Si", "Si", "Si", "Si", "Si", "Si", "Si", "Si", "C", "C", "C", "C", "C", "C", "C", "C", "Si", "Si", "Si", "Pd", "Si", "Si", "Si", "Si", "Si", "Pd", "Pd", "Pd", "Pd", "Pd", "Pd", "Pd", "Pd", "Pd", "Pd", "Ta", "Ta", "Ta", "Ta", "Ta", "Pd", "Pd", "Pd", "Pd", "Pd", "Pd", "Pd", "Pd", "Pd", "Pd", "Ta", "Ta", "Ta", "Ta", "Ta", "Pd", "Pd", "Pd", "Pd", "Pd", "Pd", "Pd", "Pd", "Pd", "Pd"], "cartesian_positions_angstrom": [[-2.277, -2.422, -14.687], [-6.571, -4.585, -14.618], [-4.716, -6.747, -14.536], [-2.833, -8.812, -14.485], [-4.113, -0.297, -14.482], [-7.109, -7.048, -13.241], [-5.277, -9.153, -13.198], [-0.416, -0.646, -13.188], [-4.804, -2.757, -13.149], [-2.707, -4.778, -13.109], [-0.978, -3.018, -12.552], [-5.225, -5.201, -12.364], [-2.942, -1.157, -12.269], [-3.445, -7.287, -12.233], [-7.836, -9.574, -12.147], [-4.605, -2.65, -10.545], [-3.068, -5.316, -10.506], [-0.023, -0.02, -10.498], [-7.696, -7.963, -10.386], [-4.642, -8.008, -10.398], [-1.466, -2.701, -10.336], [-6.129, -10.603, -10.322], [-6.172, -5.365, -10.31], [-4.602, -4.418, -9.813], [-3.053, -1.796, -9.802], [-6.105, -1.762, -9.775], [-3.084, -7.08, -9.756], [-4.589, -9.757, -9.753], [-6.164, -7.127, -9.732], [-1.545, -4.475, -9.734], [-7.703, -9.764, -9.743], [-4.608, -4.431, -7.9], [-6.124, -1.768, -7.894], [-3.068, -1.777, -7.89], [-3.081, -7.096, -7.871], [-4.598, -9.765, -7.866], [-1.542, -4.455, -7.86], [-7.695, -9.762, -7.863], [-6.158, -7.115, -7.847], [-6.147, -3.549, -7.263], [-4.618, -6.207, -7.254], [-3.074, -3.549, -7.255], [-1.524, -0.891, -7.262], [-4.597, -0.884, -7.25], [-6.147, -8.887, -7.239], [-3.072, -8.87, -7.238], [-7.693, -6.222, -7.231], [-4.613, -6.21, -5.356], [-3.075, -3.55, -5.356], [-1.532, -0.89, -5.361], [-3.074, -8.876, -5.347], [-7.69, -6.217, -5.344], [-6.147, -3.55, -5.364], [-4.606, -0.887, -5.355], [-6.148, -8.882, -5.347], [-3.078, -7.102, -4.718], [-1.536, -4.438, -4.724], [-6.146, -1.777, -4.726], [-7.688, -9.768, -4.719], [-6.149, -7.104, -4.721], [-4.612, -4.438, -4.723], [-3.071, -1.776, -4.723], [-4.61, -9.77, -4.721], [-3.076, -7.103, -2.832], [-1.538, -4.44, -2.832], [-6.152, -1.776, -2.832], [-7.69, -9.767, -2.832], [-6.152, -7.103, -2.832], [-4.614, -4.44, -2.832], [-3.076, -1.776, -2.832], [-4.614, -9.767, -2.832], [-7.69, -7.991, -2.209], [-6.152, -5.327, -2.209], [-4.614, -2.664, -2.209], [-6.152, -10.655, -2.209], [-4.614, -7.991, -2.209], [-3.076, -5.327, -2.209], [-1.538, -2.664, -2.209], [0.0, 0.0, -2.209], [-7.69, -7.991, -0.315], [-6.152, -5.327, -0.315], [-4.614, -2.664, -0.315], [-6.152, -10.655, -0.315], [-4.614, -7.991, -0.315], [-3.076, -5.327, -0.315], [-1.538, -2.664, -0.315], [0.0, 0.0, -0.315], [-3.076, -7.103, 0.315], [-1.538, -4.44, 0.315], [-6.152, -1.776, 0.315], [-7.69, -9.767, 0.315], [-6.152, -7.103, 0.315], [-4.614, -4.44, 0.315], [-3.076, -1.776, 0.315], [-4.614, -9.767, 0.315], [-3.076, -7.103, 2.203], [-1.538, -4.44, 2.203], [-6.152, -1.776, 2.203], [-7.69, -9.767, 2.203], [-6.152, -7.103, 2.203], [-4.614, -4.44, 2.203], [-3.076, -1.776, 2.203], [-4.614, -9.767, 2.203], [-4.614, -6.215, 2.826], [-3.076, -3.552, 2.826], [-1.538, -0.888, 2.826], [-3.076, -8.879, 2.826], [-7.69, -6.215, 2.826], [-6.152, -3.552, 2.826], [-4.614, -0.888, 2.826], [-6.152, -8.879, 2.826], [-4.608, -6.216, 4.727], [-3.09, -3.556, 4.721], [-1.544, -0.896, 4.723], [-3.068, -8.888, 4.718], [-7.691, -6.23, 4.708], [-6.152, -3.549, 4.73], [-4.626, -0.897, 4.736], [-6.153, -8.891, 4.727], [-3.069, -7.122, 5.351], [-1.545, -4.456, 5.312], [-6.175, -1.774, 5.38], [-7.695, -9.78, 5.378], [-6.149, -7.112, 5.33], [-4.622, -4.444, 5.375], [-3.08, -1.783, 5.346], [-4.602, -9.772, 5.342], [-1.558, -4.487, 7.17], [-6.144, -7.112, 7.204], [-4.591, -9.765, 7.225], [-3.109, -1.805, 7.24], [-3.068, -7.143, 7.245], [-7.69, -9.789, 7.291], [-4.641, -4.435, 7.301], [-6.177, -1.791, 7.309], [-4.639, -2.654, 7.837], [-6.112, -10.667, 7.822], [-3.089, -5.379, 7.818], [-1.586, -2.736, 7.838], [-4.618, -7.992, 7.856], [-6.189, -5.352, 7.853], [-7.656, -8.012, 7.873], [-3.087, -10.647, 7.978], [-1.744, -3.122, 9.652], [-5.842, -10.571, 9.666], [-2.826, -5.414, 9.67], [-4.871, -1.66, 9.778], [-4.829, -8.091, 9.762], [-7.287, -7.875, 9.745], [-6.505, -5.497, 9.733], [-3.419, -10.344, 10.018], [-3.923, -3.428, 10.843], [-4.584, -5.755, 11.199], [-2.951, -7.875, 11.213], [-2.109, -1.517, 11.289], [-7.356, -9.915, 11.244], [-6.337, -3.62, 11.318], [-7.107, -6.187, 12.558], [-5.327, -8.304, 12.557], [-3.488, -10.436, 12.602], [-4.63, -1.823, 12.604], [-2.684, -4.045, 12.686], [-3.436, -6.525, 13.776], [-7.787, -8.624, 13.765], [-5.27, -4.405, 13.787], [-2.854, -0.089, 13.77], [-0.932, -2.233, 13.799], [-5.266, -0.488, 14.966], [-4.051, -9.012, 14.95], [-1.541, -4.77, 15.001], [-3.413, -2.608, 14.957], [-5.886, -6.889, 14.952], [-6.517, -9.395, 16.116], [-2.22, -7.256, 16.129], [-5.877, -3.0, 16.143], [-1.585, -0.866, 16.123], [-4.058, -5.123, 16.121], [-2.195, -3.366, 17.323], [-4.034, -1.244, 17.337], [-4.652, -7.639, 17.326], [-6.491, -5.497, 17.354], [-8.973, -9.779, 17.325], [-6.5, -1.608, 18.504], [-5.273, -10.142, 18.48], [-2.831, -5.85, 18.459], [-4.657, -3.734, 18.525], [-7.13, -8.013, 18.462], [-7.739, -10.514, 19.725], [-3.425, -8.398, 19.768], [-7.122, -4.109, 19.744], [-2.804, -1.995, 19.729], [-5.26, -6.239, 19.728]]}}, {"contact_face": "(013)", "contact_strains_percent": [-1.2, -5.9], "area_angstrom2": 57.4, "formula": "C63Pd36Si71Ta15", "electron_barrier_eV": 0.95, "hole_barrier_eV": 2.19, "interface_energy_J_per_m2": 1.38, "rough_electron_barrier_at_the_opposite_face_eV": 1.45, "k_mesh": [4, 4, 1], "largest_force_eV_per_angstrom": 0.05, "relaxation_settled": true, "thickest_mixed_layer_angstrom": 0.5, "contact_atoms": 51, "contact_atoms_over_3.6_angstrom_from_the_semiconductors": 33, "structure_from_the_learned_potential": {"lattice_angstrom": [[6.152, 5.327, 0.0], [-7.689, 2.664, 0.0], [-3.171, -0.131, 38.226]], "species": ["Ta", "Pd", "Pd", "Pd", "Ta", "Pd", "Ta", "Pd", "Pd", "Si", "Pd", "Ta", "Pd", "Pd", "Pd", "Ta", "Pd", "Pd", "Si", "Si", "Si", "Si", "Si", "Si", "Si", "C", "C", "C", "C", "C", "C", "C", "Si", "Si", "Si", "Si", "Si", "Si", "Si", "C", "C", "C", "C", "C", "C", "C", "Si", "Si", "Si", "Si", "Si", "Si", "Si", "C", "C", "C", "C", "C", "C", "C", "Si", "Si", "Si", "Si", "Si", "Si", "Si", "C", "C", "C", "C", "C", "C", "C", "Si", "Si", "Si", "Si", "Si", "Si", "Si", "C", "C", "C", "C", "C", "C", "C", "Si", "Si", "Si", "Si", "Si", "Si", "Si", "C", "C", "C", "C", "C", "C", "C", "Si", "Si", "Si", "Si", "Si", "Si", "Si", "C", "C", "C", "C", "C", "C", "C", "Si", "Si", "Si", "Si", "Si", "Si", "Si", "C", "C", "C", "C", "C", "C", "C", "Si", "Si", "Si", "Si", "Si", "Si", "Si", "C", "C", "C", "C", "C", "C", "C", "Si", "Si", "Si", "Si", "Si", "Si", "Si", "Pd", "Pd", "Pd", "Pd", "Pd", "Pd", "Ta", "Pd", "Pd", "Pd", "Pd", "Ta", "Pd", "Ta", "Pd", "Ta", "Pd", "Pd", "Pd", "Ta", "Ta", "Ta", "Pd", "Pd", "Pd", "Pd", "Pd", "Pd", "Ta", "Ta", "Ta", "Pd", "Pd", "Pd"], "cartesian_positions_angstrom": [[-0.119, 7.222, -15.057], [-4.206, 3.692, -15.028], [2.959, 3.696, -15.004], [0.412, 4.586, -14.994], [2.461, 6.356, -14.98], [-2.167, 5.47, -14.972], [4.997, 5.457, -14.953], [0.916, 1.905, -14.958], [-1.637, 2.804, -14.916], [2.426, 2.218, -12.928], [-4.776, 2.315, -12.712], [-2.775, 3.944, -12.674], [0.371, 0.465, -12.674], [-0.668, 5.721, -12.668], [1.93, 4.904, -12.64], [-0.023, 3.13, -12.62], [4.419, 3.907, -12.603], [-2.176, 1.332, -12.601], [3.058, 5.32, -10.448], [0.002, 5.354, -10.428], [-1.567, 2.628, -10.415], [1.58, 2.629, -10.41], [-3.057, 5.416, -10.389], [-4.633, 2.647, -10.387], [-1.538, 7.994, -10.379], [0.004, 3.535, -9.867], [-3.081, 3.584, -9.839], [-1.558, 0.867, -9.75], [3.066, 3.56, -9.748], [1.537, 6.209, -9.743], [-6.144, 3.547, -9.726], [-1.518, 6.238, -9.715], [0.004, 3.542, -7.91], [-3.074, 3.568, -7.899], [1.535, 6.217, -7.865], [-1.546, 0.882, -7.863], [3.073, 3.559, -7.864], [-6.147, 3.55, -7.85], [-1.528, 6.226, -7.847], [-1.53, 4.435, -7.274], [-3.078, 1.789, -7.264], [-0.003, 1.778, -7.26], [1.528, 4.436, -7.259], [-4.606, 4.444, -7.255], [4.61, 4.44, -7.239], [0.006, 7.108, -7.229], [-0.0, 1.781, -5.356], [1.534, 4.439, -5.356], [-4.609, 4.442, -5.353], [4.612, 4.441, -5.348], [-3.075, 1.782, -5.358], [-1.535, 4.437, -5.361], [0.003, 7.106, -5.343], [-6.15, 3.556, -4.722], [3.074, 3.553, -4.723], [-3.074, 3.554, -4.724], [-1.538, 6.213, -4.724], [-1.538, 0.892, -4.724], [-0.001, 3.553, -4.723], [1.542, 6.216, -4.723], [-6.152, 3.552, -2.832], [3.076, 3.552, -2.832], [-3.076, 3.552, -2.832], [-1.538, 6.215, -2.832], [-1.538, 0.888, -2.832], [0.0, 3.552, -2.832], [1.538, 6.215, -2.832], [-4.614, 2.664, -2.209], [-3.076, 5.327, -2.209], [-1.538, 2.664, -2.209], [0.0, 5.327, -2.209], [0.0, 0.0, -2.209], [1.538, 2.664, -2.209], [3.076, 5.327, -2.209], [-4.614, 2.664, -0.315], [-3.076, 5.327, -0.315], [-1.538, 2.664, -0.315], [0.0, 5.327, -0.315], [0.0, 0.0, -0.315], [1.538, 2.664, -0.315], [3.076, 5.327, -0.315], [-6.152, 3.552, 0.315], [3.076, 3.552, 0.315], [-3.076, 3.552, 0.315], [-1.538, 6.215, 0.315], [-1.538, 0.888, 0.315], [0.0, 3.552, 0.315], [1.538, 6.215, 0.315], [-6.152, 3.552, 2.203], [3.076, 3.552, 2.203], [-3.076, 3.552, 2.203], [-1.538, 6.215, 2.203], [-1.538, 0.888, 2.203], [0.0, 3.552, 2.203], [1.538, 6.215, 2.203], [0.0, 1.776, 2.826], [1.538, 4.44, 2.826], [-4.614, 4.44, 2.826], [4.614, 4.44, 2.826], [-3.076, 1.776, 2.826], [-1.538, 4.44, 2.826], [0.0, 7.103, 2.826], [-0.0, 1.773, 4.718], [1.539, 4.44, 4.718], [-4.614, 4.439, 4.72], [4.612, 4.439, 4.718], [-3.074, 1.776, 4.718], [-1.538, 4.439, 4.718], [0.0, 7.103, 4.719], [-6.152, 3.551, 5.359], [3.075, 3.551, 5.359], [-3.076, 3.551, 5.357], [-1.541, 6.217, 5.352], [-1.538, 0.885, 5.357], [0.001, 3.548, 5.348], [1.541, 6.217, 5.353], [0.001, 3.546, 7.225], [-1.541, 6.216, 7.231], [1.54, 6.215, 7.232], [-1.538, 0.883, 7.239], [-3.078, 3.547, 7.239], [3.077, 3.548, 7.241], [-6.153, 3.55, 7.242], [-0.002, 5.324, 7.835], [-1.535, 2.66, 7.864], [-3.074, 5.322, 7.878], [1.539, 2.662, 7.88], [3.076, 5.323, 7.879], [-4.618, 2.663, 7.882], [-0.0, -0.001, 7.885], [-0.002, 5.326, 9.702], [-1.524, 2.661, 9.746], [-3.061, 5.314, 9.764], [1.536, 2.67, 9.768], [3.074, 5.33, 9.77], [-4.624, 2.656, 9.774], [-0.005, -0.002, 9.779], [1.518, 6.202, 10.368], [0.002, 3.566, 10.374], [-1.526, 6.207, 10.378], [-3.069, 3.53, 10.391], [3.091, 3.544, 10.403], [-1.542, 0.894, 10.403], [-6.161, 3.56, 10.43], [0.004, 3.878, 12.246], [1.307, 6.057, 12.248], [-3.027, 3.294, 12.252], [-1.317, 6.074, 12.253], [3.208, 3.467, 12.261], [-1.638, 1.01, 12.282], [-6.229, 3.702, 12.304], [4.742, 4.447, 13.656], [-0.093, 2.038, 13.738], [-4.53, 4.341, 13.797], [-0.067, 7.32, 13.831], [1.766, 4.209, 13.888], [-1.699, 4.392, 13.915], [-3.36, 1.593, 14.09], [-4.791, 2.706, 16.179], [-0.771, 6.179, 16.217], [0.364, 0.887, 16.226], [1.854, 5.407, 16.305], [2.332, 2.725, 16.303], [-2.136, 1.834, 16.324], [-0.166, 3.612, 16.288], [4.373, 4.457, 16.324], [-2.822, 4.459, 16.367], [-1.224, 4.774, 18.596], [-3.795, 5.67, 18.634], [1.34, 3.901, 18.61], [3.379, 5.67, 18.618], [0.808, 6.552, 18.576], [-1.74, 7.436, 18.552], [-5.831, 3.873, 18.586], [-0.684, 2.105, 18.607], [-3.281, 2.978, 18.611], [-6.352, 2.395, 20.911], [-1.225, 0.619, 20.892], [-3.791, 1.507, 20.947], [-1.742, 3.273, 20.904], [-4.312, 4.159, 20.941], [0.823, 2.393, 20.908], [2.863, 4.164, 20.936], [0.308, 5.052, 20.939], [-2.25, 5.936, 20.915]]}, "structure_relaxed_in_r2scan": {"lattice_angstrom": [[6.152, 5.327, 0.0], [-7.689, 2.664, 0.0], [-3.139, -0.113, 38.241]], "species": ["Ta", "Pd", "Pd", "Pd", "Ta", "Pd", "Ta", "Pd", "Pd", "Si", "Pd", "Ta", "Pd", "Pd", "Pd", "Ta", "Pd", "Pd", "Si", "Si", "Si", "Si", "Si", "Si", "Si", "C", "C", "C", "C", "C", "C", "C", "Si", "Si", "Si", "Si", "Si", "Si", "Si", "C", "C", "C", "C", "C", "C", "C", "Si", "Si", "Si", "Si", "Si", "Si", "Si", "C", "C", "C", "C", "C", "C", "C", "Si", "Si", "Si", "Si", "Si", "Si", "Si", "C", "C", "C", "C", "C", "C", "C", "Si", "Si", "Si", "Si", "Si", "Si", "Si", "C", "C", "C", "C", "C", "C", "C", "Si", "Si", "Si", "Si", "Si", "Si", "Si", "C", "C", "C", "C", "C", "C", "C", "Si", "Si", "Si", "Si", "Si", "Si", "Si", "C", "C", "C", "C", "C", "C", "C", "Si", "Si", "Si", "Si", "Si", "Si", "Si", "C", "C", "C", "C", "C", "C", "C", "Si", "Si", "Si", "Si", "Si", "Si", "Si", "C", "C", "C", "C", "C", "C", "C", "Si", "Si", "Si", "Si", "Si", "Si", "Si", "Pd", "Pd", "Pd", "Pd", "Pd", "Pd", "Ta", "Pd", "Pd", "Pd", "Pd", "Ta", "Pd", "Ta", "Pd", "Ta", "Pd", "Pd", "Pd", "Ta", "Ta", "Ta", "Pd", "Pd", "Pd", "Pd", "Pd", "Pd", "Ta", "Ta", "Ta", "Pd", "Pd", "Pd"], "cartesian_positions_angstrom": [[-0.153, 7.254, -15.068], [-4.225, 3.71, -15.042], [2.93, 3.719, -15.031], [0.399, 4.606, -14.999], [2.434, 6.391, -14.999], [-2.179, 5.495, -14.974], [4.964, 5.473, -14.982], [0.875, 1.922, -14.972], [-1.658, 2.826, -14.883], [2.396, 2.172, -13.03], [-4.788, 2.32, -12.73], [-2.797, 3.924, -12.656], [0.332, 0.431, -12.717], [-0.667, 5.688, -12.661], [1.922, 4.91, -12.663], [0.0, 3.148, -12.58], [4.38, 3.859, -12.636], [-2.186, 1.353, -12.618], [3.065, 5.327, -10.468], [-0.003, 5.357, -10.412], [-1.554, 2.608, -10.413], [1.578, 2.616, -10.384], [-3.049, 5.428, -10.398], [-4.631, 2.633, -10.391], [-1.531, 7.991, -10.4], [0.007, 3.538, -9.848], [-3.073, 3.577, -9.842], [-1.547, 0.857, -9.733], [3.065, 3.56, -9.752], [1.544, 6.202, -9.732], [-6.137, 3.541, -9.722], [-1.518, 6.24, -9.699], [0.008, 3.541, -7.898], [-3.07, 3.566, -7.903], [1.539, 6.212, -7.863], [-1.544, 0.878, -7.861], [3.074, 3.557, -7.869], [-6.142, 3.546, -7.854], [-1.527, 6.23, -7.843], [-1.528, 4.434, -7.269], [-3.074, 1.789, -7.256], [0.001, 1.776, -7.253], [1.532, 4.433, -7.249], [-4.602, 4.443, -7.252], [4.61, 4.437, -7.228], [0.01, 7.105, -7.221], [0.001, 1.778, -5.355], [1.535, 4.436, -5.354], [-4.606, 4.44, -5.355], [4.612, 4.439, -5.345], [-3.074, 1.782, -5.357], [-1.534, 4.434, -5.36], [0.005, 7.104, -5.343], [-6.149, 3.555, -4.72], [3.074, 3.551, -4.718], [-3.072, 3.553, -4.72], [-1.537, 6.212, -4.72], [-1.537, 0.89, -4.721], [-0.0, 3.551, -4.719], [1.543, 6.214, -4.72], [-6.152, 3.552, -2.832], [3.076, 3.552, -2.832], [-3.076, 3.552, -2.832], [-1.538, 6.215, -2.832], [-1.538, 0.888, -2.832], [0.0, 3.552, -2.832], [1.538, 6.215, -2.832], [-4.614, 2.664, -2.209], [-3.076, 5.327, -2.209], [-1.538, 2.664, -2.209], [0.0, 5.327, -2.209], [0.0, 0.0, -2.209], [1.538, 2.664, -2.209], [3.076, 5.327, -2.209], [-4.614, 2.664, -0.315], [-3.076, 5.327, -0.315], [-1.538, 2.664, -0.315], [0.0, 5.327, -0.315], [0.0, 0.0, -0.315], [1.538, 2.664, -0.315], [3.076, 5.327, -0.315], [-6.152, 3.552, 0.315], [3.076, 3.552, 0.315], [-3.076, 3.552, 0.315], [-1.538, 6.215, 0.315], [-1.538, 0.888, 0.315], [0.0, 3.552, 0.315], [1.538, 6.215, 0.315], [-6.152, 3.552, 2.203], [3.076, 3.552, 2.203], [-3.076, 3.552, 2.203], [-1.538, 6.215, 2.203], [-1.538, 0.888, 2.203], [0.0, 3.552, 2.203], [1.538, 6.215, 2.203], [0.0, 1.776, 2.826], [1.538, 4.44, 2.826], [-4.614, 4.44, 2.826], [4.614, 4.44, 2.826], [-3.076, 1.776, 2.826], [-1.538, 4.44, 2.826], [0.0, 7.103, 2.826], [0.001, 1.769, 4.717], [1.54, 4.436, 4.718], [-4.613, 4.435, 4.721], [4.613, 4.436, 4.717], [-3.072, 1.772, 4.718], [-1.538, 4.436, 4.718], [0.001, 7.099, 4.719], [-6.151, 3.546, 5.357], [3.077, 3.547, 5.357], [-3.075, 3.546, 5.355], [-1.541, 6.213, 5.349], [-1.536, 0.881, 5.356], [0.002, 3.543, 5.345], [1.543, 6.213, 5.35], [0.002, 3.54, 7.225], [-1.539, 6.209, 7.232], [1.543, 6.209, 7.235], [-1.535, 0.877, 7.243], [-3.075, 3.54, 7.242], [3.08, 3.543, 7.244], [-6.15, 3.542, 7.245], [0.0, 5.316, 7.824], [-1.533, 2.653, 7.864], [-3.072, 5.313, 7.871], [1.54, 2.656, 7.867], [3.079, 5.319, 7.876], [-4.614, 2.656, 7.879], [0.002, -0.01, 7.88], [0.002, 5.315, 9.693], [-1.52, 2.649, 9.755], [-3.056, 5.308, 9.765], [1.538, 2.664, 9.758], [3.078, 5.325, 9.777], [-4.617, 2.646, 9.778], [-0.0, -0.016, 9.782], [1.516, 6.19, 10.364], [0.006, 3.56, 10.367], [-1.515, 6.19, 10.371], [-3.062, 3.522, 10.402], [3.091, 3.538, 10.392], [-1.533, 0.882, 10.411], [-6.152, 3.558, 10.416], [0.022, 3.852, 12.241], [1.257, 6.045, 12.24], [-3.044, 3.297, 12.269], [-1.325, 6.055, 12.25], [3.213, 3.418, 12.246], [-1.592, 0.96, 12.298], [-6.226, 3.721, 12.29], [4.736, 4.388, 13.659], [-0.082, 2.026, 13.74], [-4.527, 4.335, 13.809], [-0.071, 7.33, 13.816], [1.782, 4.224, 13.853], [-1.688, 4.354, 13.899], [-3.372, 1.544, 14.088], [-4.807, 2.772, 16.16], [-0.797, 6.231, 16.202], [0.346, 0.942, 16.242], [1.822, 5.461, 16.284], [2.314, 2.769, 16.305], [-2.158, 1.892, 16.304], [-0.194, 3.671, 16.322], [4.344, 4.508, 16.309], [-2.844, 4.517, 16.352], [-1.242, 4.814, 18.6], [-3.798, 5.714, 18.641], [1.335, 3.94, 18.604], [3.37, 5.709, 18.613], [0.784, 6.585, 18.583], [-1.755, 7.48, 18.554], [-5.852, 3.916, 18.585], [-0.709, 2.141, 18.606], [-3.31, 3.009, 18.584], [-6.336, 2.441, 20.914], [-1.216, 0.663, 20.9], [-3.786, 1.556, 20.94], [-1.743, 3.316, 20.898], [-4.303, 4.204, 20.924], [0.835, 2.442, 20.908], [2.858, 4.202, 20.935], [0.302, 5.096, 20.937], [-2.253, 5.979, 20.924]]}}], "notes_on_the_results": {"notes": ["the chemical potentials given are in the middle of the range that the two crystals allow; the search could add or remove atoms at those, as if from a reservoir, and the interface energy includes what that gained; had the two crystals been their only source, with pure elements left over, the same cells would give about 2.2 J/m², or less if those elements reacted in turn", "in 1 of its 4 cells the two crystals have mixed, so the interface isn't abrupt: the barrier there is that of the mixed layer found, and not of the contact's own crystal and face, and the interface energy includes the heat of that reaction, as far as this thin cell and short search let it go"]}, "run_times": ["structure search with the learned potential PET-MAD, 6 runs (143 to 198 atoms): 785 to 1,148 s each on 16 vCPUs (AMD EPYC, Intel Xeon).", "r²SCAN relaxation in our DFT code, 4 runs (171 to 198 atoms): 175 to 431 s each on 16 vCPUs (AMD EPYC, Intel Xeon).", "r²SCAN single point in our DFT code (198 atoms): 1,020 s on 16 vCPUs (AMD EPYC).", "r²SCAN single point in our DFT code, 3 runs (171 to 192 atoms): 167 to 234 s each on 16 vCPUs (AMD EPYC, Intel Xeon)."]}